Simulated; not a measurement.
{"formula": "Rb2CaNiBr6", "space_group": "Fm-3m", "property": "magnetic ground state among collinear orders", "method": {"name": "r²SCAN+U+rVV10 (U = 2.4 eV on Ni)", "program": "dft", "known_error": "On oxides and halides with a U in our tests, it told rightly whether a magnet has a net moment or is an antiferromagnet in 158 of 184, missed measured ordered moments by 0.3 μB on average, and gave an order to 10 of 11 that really have none. Its competing phases and elements may have used any of our builds. Put on one zero, their energies agreed within 0.13 meV per atom in nine of ten, but about one magnetic run in fifty ended in another state."}, "notes": ["The moments are spins alone, and a site's is that within a sphere whose radius is about 0.4 of its atom's shortest bond.", "In our tests on five chlorides and bromides, the gap in r²SCAN with a U was up to 1.5 eV too narrow."], "caution": "Some of these results are doubtful; see the notes after them.", "values": {"magnetic_order": "antiferromagnetic", "kind_of_order_is_decided_in_this_method": true, "net_moment_μB_per_formula_unit": 0.0, "site_moments_μB": {"Ni": [1.66, -1.66], "Br": [0.04, -0.04]}, "list_of_orders": [{"order": "the ground state's order (spins opposed in half of the Ni–Ni pairs at 7.59 Å)", "energy_meV_per_magnetic_atom": -4.8}, {"order": "spins opposed in 2/3 of the Ni–Ni pairs at 7.59 Å", "energy_meV_per_magnetic_atom": -1.1}, {"order": "parallel spins", "energy_meV_per_magnetic_atom": 0}, {"order": "no moments", "energy_meV_per_magnetic_atom": 2066}]}, "structure": {"cell": {"a": 10.741}, "sites": [["Rb", "8c", 0.25, 0.25, 0.25], ["Ca", "4a", 0, 0, 0], ["Ni", "4b", 0.5, 0.5, 0.5], ["Br", "24e", 0.2623, 0, 0]], "relaxed_in": "r²SCAN+U+rVV10 (U = 2.4 eV on Ni)", "starting_structure": "a calculated one from the Alexandria database"}, "ground_state": {"method": "r²SCAN+U+rVV10", "program": "dft", "energy_above_hull_meV_per_atom": 46}, "notes_on_the_results": {"notes": ["By their coarse meshes of k-points, the list's energies can be several meV off.", "Spins are opposed in half of the Ni–Ni pairs at 7.59 Å and in all at 10.74 Å. The spins form alternating (111) layers, 6.2 Å apart. With its spins parallel, the net moment is 2.00 μB per formula unit, which counts the spin outside the spheres too.", "This is the lowest state found from four collinear starts. The list's distances and energies, per Ni, are from rougher runs with fewer k-points, on the structure relaxed from parallel spins. With the full k-points, and relaxed only where that promised a gain, this state lies 2.9 meV per Ni below parallel spins. Relaxing this order promised next to no gain, so its structure is the one to which the parallel start relaxed. In the list, the state at +2066 is a metal."]}}